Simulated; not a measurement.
{"formula": "C12H7LaN2O7", "space_group": "Cc", "property": "refractive index and optical absorption", "method": {"name": "r²SCAN+rVV10 by independent particles, moved to HSE06's gap, without excitons, local fields, phonons or spin–orbit coupling", "program": "dft", "known_error": "In our tests on 54 crystals with direct gaps over 1.2 eV, it missed the refractive index measured below the gap by 3% on average, while Abbe numbers were about a quarter too high, and absorption near the edge was often only half the measured."}, "notes": ["The onsets share the error of HSE06's gap. In our tests on 150 semiconductors to which it gave 1 to 4 eV, HSE06 missed the measured gap by 0.3 eV on average, and was up to about 1 eV too narrow in ionic ones.", "Coordinates of k are in the reciprocal axes of the conventional cell.", "The remaining notes are on the crystal's structure and ground state.", "The gap in r²SCAN+rVV10 is typically 20 to 30% too narrow, by our tests."], "structure": {"cell": {"a": 17.483, "b": 10.656, "c": 6.778, "beta": 111.1}, "sites": [["La", "4a", 0.001, 0.2473, -0.0069], ["C", "4a", 0.0079, 0.4439, 0.4071], ["C", "4a", 0.0768, -0.0022, 0.7964], ["C", "4a", 0.0894, 0.4563, 0.5814], ["C", "4a", 0.1354, 0.3509, 0.673], ["C", "4a", 0.154, 0.0767, 0.3481], ["C", "4a", 0.1922, 0.406, 0.2788], ["C", "4a", 0.2118, 0.2722, 0.3345], ["C", "4a", 0.2129, 0.3686, 0.8198], ["C", "4a", 0.2306, 0.0228, 0.4529], ["C", "4a", 0.2438, 0.4899, 0.8735], ["C", "4a", 0.2926, 0.2218, 0.4291], ["C", "4a", 0.2997, 0.0949, 0.491], ["O", "4a", 0.0091, 0.0554, 0.1979], ["O", "4a", 0.0837, 0.1106, 0.8564], ["O", "4a", 0.3187, 0.5001, 0.5184], ["O", "4a", 0.3581, 0.2893, 0.4556], ["O", "4a", 0.4157, 0.2807, 0.0914], ["O", "4a", 0.4654, 0.0415, 0.3455], ["O", "4a", 0.4873, 0.1634, 0.8257], ["N", "4a", 0.1165, 0.427, 0.137], ["N", "4a", 0.1461, 0.1973, 0.2909], ["H", "4a", 0.1104, 0.2582, 0.6265], ["H", "4a", 0.2346, 0.0746, 1.0011], ["H", "4a", 0.252, 0.2904, 0.8969], ["H", "4a", 0.342, 0.4121, 0.5045], ["H", "4a", 0.3602, 0.0557, 0.5699], ["H", "4a", 0.3916, 0.3641, 0.0563], ["H", "4a", 0.4382, 0.2579, -0.0162]], "relaxed_in": "r²SCAN+rVV10", "starting_structure": "a measured one from the Crystallography Open Database"}, "values": {"refractive_index_at_long_wavelengths": 1.92, "electronic_permittivity": 3.7, "refractive_index_at_589_nm": 2.04, "refractive_index_at_589_nm_by_polarisation": {"at 12° from c": 1.63, "at 33° from a": 2.15, "along b": 2.28}, "birefringence_at_long_wavelengths": 0.498, "birefringence_at_589_nm": 0.644, "abbe_number": 8.4, "onset_of_direct_absorption_at_1_per_μm_eV": 3.07, "onset_above_band_gap_eV": 0.0, "onset_of_direct_absorption_at_10_per_μm_eV": 3.08, "direct_absorption_at_589_nm_per_μm": 0, "efficiency_of_an_ideal_solar_cell_0.5_μm_thick_by_direct_absorption_percent": 3.8}, "ground_state": {"method": "r²SCAN+rVV10", "program": "dft", "energy_above_hull_meV_per_atom": 187, "magnetic_order": "none"}, "notes_on_the_results": {"notes": ["Every transition is moved up by 0.72 eV, which makes the least direct gap 3.07 eV, as in HSE06. That is also its band gap.", "The transition across r²SCAN+rVV10's least direct gap, at the zone-boundary point k = (0.5, 0.5, 0), is weak: its Kane energy 2|p|²/m is 0.89 eV, as a mean over polarisations. The first transition at that point whose mean Kane energy is 1 eV or more lies 0.97 eV higher. But absorption is strong just above that gap, so the transition across the least direct gap doesn't describe the edge.", "Some polarisation reaches 1 per μm at 3.07 eV, and at 3.27 eV all of them do, a spread of 0.20 eV. The first polarisation lies along b and the last at 27° from c, 90° apart.", "Up to 10 eV, the mean ε₂, smoothed by 0.1 eV, has 5 peaks, of which the lowest in energy and the most prominent are 2.8 at 3.4 eV, 3.3 at 4.0 eV, 3.6 at 4.9 eV and 1.8 at 6.7 eV.", "Sunlight (AM1.5G) offers 1.5 mA/cm² above the band gap of 3.07 eV, of which a film 500 nm thick on a mirror, with no reflection at its front, absorbs 1.5. With only the radiative loss of a perfect absorber with that gap, a film's efficiency would be 3.8%.", "Local fields, which are strong in a molecule or a molecular ion, would lower the index most along its bonds, and can halve the birefringence, though they hardly changed a carbonate's. r²SCAN+rVV10 misplaces the f levels of La, so the transitions from or to them are unreliable."]}, "run_times": {"this_property": ["HSE06 single point with band energies (58 atoms, 30 k-points, bands at 4 k-points): 55 s on 32 vCPUs (AMD EPYC).", "r²SCAN+rVV10 single point with independent-particle optics (58 atoms, 32 k-points, 16-point k-mesh for the optics, 284 bands, k·p interpolation between the k-points): 48 s on 16 vCPUs (AMD EPYC).", "r²SCAN+rVV10 single point with independent-particle optics (58 atoms, 32 k-points, 1 k-point for the optics, 100 empty bands): 45 s on 16 vCPUs (AMD EPYC).", "Together these used 54 vCPU-minutes."]}}